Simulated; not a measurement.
{"what": "Modifying a surface, as before an etch: added HCl, on bare GaN(10-10)", "coverage": "4 HCl molecules in the cell, which is 4.1 per nm², or 2/3 for each (1×1) cell of the unreconstructed face", "series": "The coverage changes, through 1, 2, 3, 4, 6 and 9 in the cell.", "method": "Plane-wave PAW DFT in our DFT code, with a smooth cutoff centred on 570 eV, a Γ-centred 2×2 mesh, a dipole correction, and Gaussian smearing of 0.02 eV, extrapolated to zero. Slabs and gases were relaxed in r²SCAN+rVV10. RPBE, rev-vdW-DF2 and HSE06 are single points on the r²SCAN+rVV10 structures and lattice, and of those only rev-vdW-DF2 has dispersion. The cell keeps the untreated lattice, so a modified layer can be strained. Energies have no zero-point, thermal or spin–orbit terms, and none is a barrier. Each slab's energy had a search for lower electronic states, spin-polarised ones included (a lighter one in HSE06). Each gas is the lowest of a few shapes, in each functional's own lowest spin, which needn't be the measured ground state.", "starting_surface": "Ga₄₈N₄₈, over 98.6 Å². The slab was cut from the bulk crystal, with 4 bilayers and a bare, relaxed back. The lowest 2 are held.", "search": "Basin hopping with short anneals, on the learned potentials PET-MAD-XS and PET-MAD-S (1.6), which have no spin, tried 9,689 structures, with the added atoms on the surface, in its bonds and beneath it. The lowest structures on like materials, at a lower coverage (repeated at other sites) and with other added elements were also tried here, first on a learned potential. The surface's own atoms could move, but none was added or lost. A structure didn't count if a molecule had come off (but for a hydride that hydrogen bonds hold), if two like added atoms had bonded, if one lay among the held atoms, or if it stood over 6 Å above the starting top. DFT calculated 16 of them and relaxed 3, with PET-MAD-S choosing the optimiser's steps. The lowest in this cell needn't be the real surface's form, nor one that it can reach.", "known_errors": "This surface's values haven't been checked against measurements. On elemental metals, r²SCAN+rVV10 overbound 14 measured adatoms by a mean 12% of their bonds (0.41 eV), and RPBE erred by 5%. Against nine measured enthalpies of reactions among main-group gases, the bare electronic energies were off by a mean 2% (0.16 eV) in r²SCAN+rVV10, 8% in RPBE, 5% in rev-vdW-DF2 and 2% in HSE06. Against four of tungsten's fluorides, which also lack spin–orbit coupling, r²SCAN+rVV10 overbound by a mean 7% (0.9 eV). Removal energies haven't been checked against measurements, and aren't etch rates. They can jump by several eV between coverages, with how well the hole heals. Of about 1,600 whose remaining atoms another calculation also reached, a fifth were over 10% lower with the rest in its lowest known form. RPBE's removal energies can be far below the others'. In one test each on Si, TiN and HfO₂, relaxing the slabs in RPBE at its own volume raised them by 1, 5 and 19% (up to 0.65 eV), which closed under a fifth of that difference. A second search, twice as hard and from another seed, ended over 0.05 eV a cell above or below the first in 3 of 78 plain overlayers, and in 33 of 76 rebuilt layers. Those 33 differed by a median 3% of the mean reaction energy (0.04 eV), and four by over 10%. On the same structures and one k-point, VASP differed from our DFT code by a mean 0.7% in both 173 reaction energies (0.01 eV) and 100 removal energies (0.03 eV).", "lowest_structure_in_r²SCAN+rVV10": "The added atoms lie on the surface, and break none of its back bonds. Still whole: 0 of the 4 HCl.", "reaction_energies_eV (negative is downhill)": [{"reaction": "HCl(g) → HCl(surface, split or whole)", "mean_from_the_starting_surface": {"r²SCAN+rVV10": -3.25, "RPBE": -2.55, "rev-vdW-DF2": -2.98, "HSE06": -3.01}, "methods_on_its_sign": "they agree", "mean_from_3_to_4_in_the_cell": {"r²SCAN+rVV10": -3.33, "RPBE": -2.58, "rev-vdW-DF2": -3.07, "HSE06": -3.07}}], "taking_off_an_atom": {"about": "The energy to take one atom of the surface into the gas, alone or with ligands from within 5 Å. PET-MAD-S ranked up to 12 unlike atoms that have enough within that reach, mostly with only their own and the nearest others, and DFT relaxed what the easiest of those left behind. That had no further search, so each value is an upper bound on its reaction's energy in this cell. A lone atom was taken from a modified site. Bonds and moves are net changes, since a like atom can drop into the hole. Only these products were tried.", "from_this_surface": [{"leaves_as": "GaCl₃(g)", "its_unpaired_electrons_in_r²SCAN+rVV10": 0, "energy_eV": {"r²SCAN+rVV10": 6.76, "RPBE": 4.64, "rev-vdW-DF2": 6.11, "HSE06": 5.89}, "methods_on_the_sign": "they agree", "bonds_cut": {"Ga–N": 3, "Ga–Cl": 2}, "net_bonds_gained_by_the_rest": {"Ga–N": 1}, "its_ligands": "It had 1 of its 3 ligands, and took 2 from other atoms.", "atoms_tried": 2, "largest_move_of_the_rest_Å": 0.92}, {"leaves_as": "NH₃(g)", "its_unpaired_electrons_in_r²SCAN+rVV10": 0, "energy_eV": {"r²SCAN+rVV10": 6.19, "RPBE": 4.74, "rev-vdW-DF2": 5.68, "HSE06": 5.84}, "methods_on_the_sign": "they agree", "bonds_cut": {"Ga–N": 3, "N–H": 2}, "net_bonds_gained_by_the_rest": {"Ga–N": 1}, "its_ligands": "It had 1 of its 3 ligands, and took 2 from other atoms.", "atoms_tried": 2, "largest_move_of_the_rest_Å": 0.91}]}, "the_modified_layer": {"about": "All in r²SCAN+rVV10, as means over each group. For the surface's own atoms, two numbers are the values before and after the modification. Bonds are judged by distance. A back bond joins two of the starting surface's atoms, other than H and terminal groups, and counts as broken once it's 25% longer or another atom has gone into it. ICOHP (more negative for a stronger covalent bond, and not a bond energy) and the bond order ICOBI come from our DFT code's own, still provisional projection, and compare only between bonds of the same elements. Bader's charges are left out where their basins are in doubt. Löwdin's depend on the projection, and show only trends.", "added_atoms": [{"atoms": "4 Cl, bonded to 1 Ga", "height_over_those_Å": 2.06, "Bader_charge_e": -0.63, "Löwdin_charge_e": -0.27, "Cl–Ga": {"length_Å": 2.172, "ICOHP_eV": -6.89, "ICOBI": 0.86}}, {"atoms": "4 H, bonded to 1 N", "height_over_those_Å": 0.97, "Bader_charge_e": 0.41, "Löwdin_charge_e": 0.33, "H–N": {"length_Å": 1.024, "ICOHP_eV": -8.63, "ICOBI": 0.83}}], "lowest_and_highest_added_atom_over_the_starting_top_Å": [0.93, 2.09], "mean_distance_to_the_nearest_like_added_atom_Å": {"H": 3.22, "Cl": 3.71}, "the_surface's_atoms": [{"atoms": "4 Ga, bonded to 1 Cl of the added atoms", "rise_Å": 0.29, "Bader_charge_e": [1.55, 1.68], "change_of_Löwdin_charge_e": -0.09, "back_bonds_an_atom": {"before": 3.0, "kept": 3.0}, "kept_back_bonds": {"to": "N", "length_Å": [1.867, 1.939], "ICOHP_eV": [-6.69, -5.52], "ICOBI": [0.85, 0.65]}}, {"atoms": "4 N, bonded to 1 H of the added atoms", "rise_Å": -0.03, "Bader_charge_e": [-1.59, -1.51], "change_of_Löwdin_charge_e": 0.04, "back_bonds_an_atom": {"before": 3.0, "kept": 3.0}, "kept_back_bonds": {"to": "Ga", "length_Å": [1.858, 1.937], "ICOHP_eV": [-7.05, -5.62], "ICOBI": [0.867, 0.648]}}], "broken_back_bonds_in_the_cell": 0}, "levels_eV": {"about": "The edges are the highest filled and lowest empty levels on the mesh, from the vacuum over the top face. The whole slab's are often states of its untreated back, so the upper half's take only levels with a third or more of their weight above about the starting slab's middle, and can jump by 1 eV or more as a level crosses that share. They are a thin slab's, which may be surface states, and aren't the bulk's ionisation energy or electron affinity.", "edges": {"r²SCAN+rVV10": {"before": {"whole_slab": [-5.87, -3.91], "upper_half": [-5.87, -3.91]}, "after": {"whole_slab": [-7.24, -5.07], "upper_half": [-7.29, -4.15]}}, "HSE06": {"before": {"whole_slab": [-6.27, -3.46], "upper_half": [-6.27, -3.46]}, "after": {"whole_slab": [-7.79, -4.76], "upper_half": [-7.84, -3.82]}}}, "rise_of_the_vacuum_level_over_the_held_atoms'_potential": {"r²SCAN+rVV10": 1.33, "RPBE": 1.37, "rev-vdW-DF2": 1.22, "HSE06": 1.48}}, "other_structures": {"others_that_r²SCAN+rVV10_relaxed_to_within_0.01_to_0.2_eV_a_cell": 0, "some_with_other_sites_or_bonds (which needn't be the next lowest)": [{"r²SCAN+rVV10_energy_above_this_one_eV_a_cell": 1.58, "added_atoms": "4 H bonded to 1 N; 3 Cl bonded to 1 Ga; 1 Cl bonded to 2 Ga. Broken bonds of the surface's own: 1."}]}, "structure": {"about": "Relaxed in r²SCAN+rVV10, in Cartesian Å, and without its 48 deepest atoms.", "cell": [[10.845, 0.0, 0.0], [-4.937, 9.095, 0.0], [0.0, 0.0, 29.0]], "added": ["Cl 8.76 1.07 13.23", "Cl 6.29 5.62 13.23", "Cl 3.03 3.84 13.23", "Cl 0.56 8.39 13.23", "H 7.15 3.52 12.06", "H 4.68 8.06 12.06", "H 4.32 1.98 12.06", "H 1.86 6.53 12.06"], "others": ["Ga 2.94 4.53 11.17", "Ga 8.23 1.52 11.17", "Ga 5.76 6.07 11.17", "Ga 0.47 9.08 11.17", "N -0.76 4.73 11.11", "N 1.71 0.18 11.11", "N 7.29 3.21 11.10", "N 4.50 1.69 11.10", "N 2.04 6.24 11.10", "N 4.83 7.76 11.10", "Ga 0.10 3.14 10.90", "Ga -2.37 7.69 10.90", "Ga -2.43 4.57 10.27", "Ga 0.28 6.04 10.27", "Ga 2.75 1.49 10.27", "Ga 0.04 0.02 10.27", "N 7.12 0.21 10.27", "N 4.65 4.75 10.27", "Ga 3.10 7.60 10.24", "Ga 5.57 3.05 10.24", "N 7.44 6.25 10.22", "N 9.91 1.70 10.22", "N 1.87 3.22 10.22", "N -0.59 7.77 10.22", "N 5.88 2.48 8.41", "N 3.41 7.03 8.41", "Ga 6.81 0.77 8.41", "Ga 4.34 5.31 8.41", "N 8.67 3.99 8.40", "N 6.20 8.54 8.40", "N 3.10 0.97 8.40", "N 0.64 5.52 8.40", "Ga 7.13 6.83 8.37", "Ga 9.60 2.28 8.37", "Ga 1.56 3.80 8.37", "Ga -0.91 8.35 8.37", "Ga -1.07 5.31 7.50", "Ga 1.39 0.76 7.50", "Ga 6.97 3.80 7.50", "Ga 4.18 2.28 7.49", "Ga 4.51 8.35 7.49", "Ga 1.72 6.83 7.49", "N 6.04 5.50 7.48", "N 8.50 0.96 7.48", "N 0.80 8.55 7.48", "N 3.26 4.00 7.48", "N -2.01 7.02 7.48", "N 0.46 2.48 7.48"]}, "beyond_DFT": {"method": "The RPA is exact exchange and the random-phase approximation's correlation on PBEsol's orbitals, in our DFT code, as single points without spin on the r²SCAN+rVV10 structures, and rSE adds renormalised single excitations. The slabs have one shifted k-point, or 2×2 where that needed a large correction, and 10 Å or more of vacuum, and the response a cutoff of 200 eV, with our DFT code's own corrections for the mesh and that cutoff. A 2×2 mesh moved three such energies by at most 2%, and six with large corrections by 1 to 22% (about 0.02 eV at most). 400 eV moved three on Si(100) by about 1%. These values haven't been checked against measurements.", "k_mesh": "1×1", "reaction": "HCl(g) → HCl(surface, split or whole)", "mean_from_the_starting_surface_eV": {"RPA": -3.05, "RPA+rSE": -3.05}}, "run_times": ["r²SCAN+rVV10 relaxation of the starting surface in our DFT code, with other functionals' single points (96 atoms): 776 s on 16 vCPUs (AMD EPYC).", "r²SCAN+rVV10 relaxations of a gas in our DFT code, with other functionals' single points, 3 runs (2 to 4 atoms): 56 to 291 s each on 8 vCPUs (AMD EPYC).", "relaxations with the treatment undone, on the learned potential PET-MAD-S (1.6): 45 s on 16 vCPUs (Intel Xeon).", "HSE06 single points in our DFT code, from r²SCAN+rVV10's states, 2 runs (96 to 104 atoms): 29 to 78 s each on one H100.", "basin hopping on the learned potentials PET-MAD-XS and PET-MAD-S (1.6), 2 runs (104 atoms): 1,439 to 1,792 s each on 16 vCPUs (AMD EPYC).", "r²SCAN+rVV10 relaxations of a coverage's candidates in our DFT code, with other functionals' single points (104 atoms): 981 s on 16 vCPUs (AMD EPYC).", "relaxations with a learned potential, and not DFT, 3 runs (104 atoms): 1 s each on one shared H100.", "r²SCAN+rVV10 relaxations of the surfaces that products leave behind, in our DFT code, with other functionals' single points (100 atoms): 1,153 s on 16 vCPUs (AMD EPYC).", "the RPA on PBEsol's orbitals, in our DFT code, 3 runs (2 to 104 atoms): 12 to 50 s each on one H100."]}